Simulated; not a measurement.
{"formula": "V2S9", "space_group": "C2/c", "property": "relaxed structure and formation energy", "method": {"name": "r²SCAN+rVV10", "program": "dft", "known_error": "On crystals of molecules or chains in our tests, it missed measured formation enthalpies by 0.07 eV per atom and volumes by 3% on average. Its competing phases and elements may have used one too. Put on one zero, their energies agreed within 0.13 meV per atom in nine of ten, but about one magnetic run in fifty ended in another state."}, "notes": ["A learned potential took the relaxation's first steps, and DFT finished it. No distortion of lower symmetry was looked for, except any that an order of spins or orbitals brings, so the crystal may be unstable against one.", "The hull is built from a list of measured and predicted phases of these elements, in the same method. Most of those were relaxed by a learned potential and then loosely by DFT, which in a few left the potential's cell as it was.", "In our tests the cohesive energies of 22 transition metals missed by 0.4 eV per atom on average, and a compound carries its elements' errors in proportion.", "A label such as S1 counts that element's sites, in the structure's order.", "The formation energy is relative to bcc V and orthorhombic S₈.", "Our list of phases has no other structure of this formula, so none was compared.", "Its gap is called direct or indirect in the zone of the magnetic cell, which is twice as large as the crystal's primitive cell and folds its bands.", "Without a U, the gap in r²SCAN+rVV10 of a compound with moments on an open d shell can be several times too narrow.", "r²SCAN+rVV10 can choose the wrong magnetic order, or give one to a crystal that really has none."], "structure": {"cell": {"a": 10.148, "b": 11.876, "c": 7.715, "beta": 95.23}, "sites": [["V", "8f", 0.1279, 0.2324, 0.4107], ["S", "4e", 0, 0.0882, 0.25], ["S", "8f", 0.0594, 0.1539, 0.974], ["S", "8f", 0.1014, 0.3028, 0.1028], ["S", "8f", 0.1672, 0.3454, 0.6668], ["S", "8f", 0.2357, 0.411, 0.451]], "relaxed_in": "r²SCAN+rVV10", "before_relaxation": {"source": "a guess, made by putting other elements into another crystal's structure, and relaxing or resizing it with learned potentials", "space_group": "C2/c", "cell": {"a": 10.472, "b": 13.287, "c": 8.307, "beta": 101.9}, "sites": [["V", "8f", 0.131, 0.2306, 0.4127], ["S", "4e", 0, 0.0995, 0.25], ["S", "8f", 0.0495, 0.1565, 0.999], ["S", "8f", 0.0953, 0.29, 0.1198], ["S", "8f", 0.1745, 0.3327, 0.653], ["S", "8f", 0.224, 0.3955, 0.4542]]}}, "values": {"formation_energy_eV_per_atom": -0.576, "energy_above_hull_meV_per_atom": 25, "cohesive_energy_eV_per_atom": 3.99, "band_gap_eV": 1.22, "gap_is_direct": false, "least_direct_gap_eV": 1.24, "density_g_per_cm3": 2.8, "volume_Å3_per_atom": 21.04, "magnetic_order": "antiferromagnetic", "kind_of_order_is_decided_in_this_method": true, "net_moment_μB_per_formula_unit": 0.0, "dimensions_of_bonding": 1, "is_polar": false, "nearest_neighbours_Å": {"S–S": 2.02, "V–S": 2.36}, "neighbours": {"V": "8 S at 2.36 to 2.51 Å and 1 V at 2.76 Å", "S1": "2 S at 2.40 Å and 2 V at 2.42 Å", "S2": "2 S at 2.05 and 2.40 Å and 1 V at 2.36 Å", "S3": "1 S at 2.05 Å and 2 V at 2.47 and 2.51 Å", "S4": "1 S at 2.02 Å and 2 V at 2.39 and 2.40 Å", "S5": "1 S at 2.02 Å and 2 V at 2.38 and 2.39 Å"}, "lowest_mixture_of_other_formulas": [{"formula": "VS4", "space_group": "C2/c", "share_of_atoms": 0.909, "formation_energy_eV_per_atom": -0.661, "structure_is_from": "the Materials Project"}, {"formula": "S", "share_of_atoms": 0.091}], "energy_above_that_mixture_meV_per_atom": 25}, "notes_on_the_results": {"notes": ["Through its 8 S, V shares faces with 2 V.", "The strongest bonds, judged by their lengths, form chains, and the shortest contact between those is S–S at 3.38 Å."]}, "run_times": {"relaxation_and_ground_state": ["The learned potential PET-OMat, first guess at the structure, which DFT may not use (22 atoms): 9 s on 4 vCPUs (AMD EPYC).", "r²SCAN+rVV10 single point, 16 runs (spin-polarised): from 6 s (22 atoms, 24 k-points) to 23 s (22 atoms, 80 k-points, light settings) on 16 vCPUs (AMD EPYC), summing to 3.1 min.", "r²SCAN+rVV10 single point (22 atoms, 24 k-points, light settings): 7 s on 4 vCPUs (AMD EPYC).", "r²SCAN+rVV10 relaxation, 8 runs: from 5 s (22 atoms, 24 k-points, 2 steps) to 28 s (44 atoms, 54 k-points, spin-polarised, 2 steps) on 16 vCPUs (AMD EPYC), summing to 2.4 min.", "r²SCAN+rVV10 single point (22 atoms, 24 k-points, spin-polarised, light settings): 61 s on 16 vCPUs (AMD EPYC).", "r²SCAN+rVV10 single point with band energies, 3 runs (44 atoms, 54 k-points, spin-polarised): from 53 s (bands at 53 k-points) to 86 s (bands at 54 k-points) on 16 vCPUs (AMD EPYC), summing to 3.5 min.", "Together these used 2.7 vCPU-hours."]}}